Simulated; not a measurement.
{"formula": "Cu3B2P2O9(HPO4)(OH)2", "space_group": "Cc", "property": "effective masses", "method": {"name": "r²SCAN without spin–orbit coupling or phonons, as the bare bands' conductivity masses, averaged over each edge's carriers at 300 K", "program": "The DFT code and BoltzTraP2 26.3.1"}, "notes": ["A carrier's mass is the harmonic mean over directions.", "The distance to the next band is the least at one k-point, among the states within 0.1 eV of the edge.", "A density-of-states mass is that of one band with both spins which would hold as many carriers.", "The moments are held in their order, which a real crystal may have lost at 300 K. Another order, even of nearly the same energy, can halve or double a heavy mass.", "Values are capped at 50 mₑ. A heavier mass is only rough, and the interpolation's noise can make it far too light.", "Coordinates of k are in the reciprocal axes of the conventional cell.", "The remaining notes are on the crystal's structure and ground state.", "r²SCAN can choose the wrong magnetic order, or give one to a crystal that really has none."], "caution": "Some of these results are doubtful; see the notes after them.", "structure": {"cell": {"a": 6.19, "b": 13.598, "c": 11.997, "beta": 97.76}, "sites": [["Cu", "4a", 0, 0.0408, 0], ["Cu", "4a", 0.1631, 0.4335, 0.7981], ["Cu", "4a", 0.3291, 0.0763, 0.6811], ["H", "4a", 0.0687, 0.2903, 0.4052], ["H", "4a", 0.2289, 0.2551, 0.6317], ["H", "4a", 0.2716, 0.2837, 0.9115], ["B", "4a", 0.0354, 0.2343, 0.1006], ["B", "4a", 0.4623, 0.2567, 0.3828], ["P", "4a", 0.0157, 0.4101, 0.5182], ["P", "4a", 0.159, 0.112, 0.2928], ["P", "4a", 0.3399, 0.3747, 0.1879], ["O", "4a", 0.0114, 0.0704, 0.6312], ["O", "4a", 0.0658, 0.146, 0.1741], ["O", "4a", 0.093, 0.3578, 0.6274], ["O", "4a", 0.1358, 0.3138, 0.8783], ["O", "4a", 0.1528, 0.4413, 0.2162], ["O", "4a", 0.1929, 0.4739, 0.4754], ["O", "4a", 0.235, 0.2932, 0.1102], ["O", "4a", 0.25, 0.2028, 0.3634], ["O", "4a", 0.312, 0.0267, 0.0231], ["O", "4a", 0.3421, 0.038, 0.2829], ["O", "4a", 0.3538, 0.2083, 0.6315], ["O", "4a", 0.4448, 0.1701, 0.9219], ["O", "4a", 0.4677, 0.3333, 0.2962], ["O", "4a", 0.4789, 0.4342, 0.8497], ["O", "4a", 0.4865, 0.3083, 0.4888]], "relaxed_in": "r²SCAN", "starting_structure": "a calculated one from the Materials Cloud three-dimensional crystals database, as copied in the data set Massive Atomic Diversity"}, "values": {"electron_mass_mₑ": 7.7, "electron_masses_by_direction_mₑ": {"along a": 2.6, "along b": "over 50", "normal to the ab plane": "over 50"}, "electron_density_of_states_mass_mₑ": 7.6, "effective_density_of_conduction_states_at_300_K_per_cm3": 5.2e+20, "conduction_bottom_at": "zone-boundary point k = (0, 1, 0)", "distance_to_the_next_conduction_band_of_its_spin_eV": 0.0, "distance_to_the_conduction_bottom_of_the_other_spin_eV": 0.12, "hole_mass_mₑ": 36, "hole_masses_by_direction_mₑ": {"at 2° from a": 18, "at 2° from the normal to the ab plane": 41, "along b": "over 50"}, "hole_density_of_states_mass_mₑ": 11, "effective_density_of_valence_states_at_300_K_per_cm3": 9.8e+20, "valence_top_at": "near k = (0.47, 0.03, 0.16)", "distance_to_the_next_valence_band_of_its_spin_eV": 0.0, "distance_to_the_valence_top_of_the_other_spin_eV": 0.41}, "ground_state": {"method": "r²SCAN", "program": "dft", "energy_above_hull_meV_per_atom": 10, "magnetic_order": "ferrimagnetic", "kind_of_order_is_decided_in_this_method": false}, "notes_on_the_results": {"notes": ["Electrons, whose edge lies at the zone-boundary point k = (0, 1, 0): 2.65 mₑ along a, 120 along b and 300 normal to the ab plane, with a harmonic mean of 7.71. Their density-of-states mass, that of one band with both spins which would hold as many carriers as all their valleys do, is 7.56 mₑ. At the edge's own wavevector, the next band of its spin lies 0.01 eV higher. Among the states within 0.1 eV of the edge, that vertical distance falls to zero. The other spin's edge lies about 0.12 eV higher.", "Holes, whose edge lies at a point near k = (0.47, 0.03, 0.16): 18.1 mₑ at 2° from a, 41.1 at 2° from the normal to the ab plane and 280 along b, with a harmonic mean of 36.1. Their density-of-states mass, that of one band with both spins which would hold as many carriers as all their valleys do, is 11.5 mₑ. At the edge's own wavevector, the next band of its spin lies 0.05 eV lower. Among the states within 0.1 eV of the edge, that vertical distance falls to zero. The other spin's edge lies about 0.41 eV lower.", "The gap of these bands, 0.96 eV, is well under HSE06's, 3.71, but HSE06 can overstate the gaps of such compounds, so either may be the nearer.", "The remaining notes are on the crystal's structure and ground state.", "The magnetic order is undecided, since the lowest states are too close to rank with confidence.", "Without a U, the gap in r²SCAN of a compound with moments on an open d shell can be several times too narrow."], "on_the_method": {"known_error": "We have no test on magnets or on bands as narrow as its electrons' and holes', whose masses depend strongly on the functional, and whose real carriers often hop as small polarons."}}, "run_times": {"this_property": ["r²SCAN single point with band energies, 8 runs (52 atoms, 80 k-points, spin-polarised): from 72 s (bands at 1 k-point) to 5.0 min (bands at 190 k-points) on 16 vCPUs (AMD EPYC), summing to 26 min.", "BoltzTraP2, band interpolation and Boltzmann transport (52 atoms, 11 bands, 216 irreducible k-points): 6 s on 4 vCPUs (AMD EPYC).", "Together these used 6.9 vCPU-hours."]}}